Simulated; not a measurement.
{"formula": "Y2RuPt3Si4", "space_group": "P-4m2", "property": "Mössbauer parameters", "of": {"nucleus": "99Ru"}, "method": {"name": "r²SCAN", "program": "dft", "known_error": "In our tests its isomer shifts missed 11 measured ones by 0.06 mm/s on average, of a range of 1.9."}, "notes": ["The parameters are for atoms at rest. Velocities are for the γ ray of 89.4 keV. The coupling is eQVzz, for the excited level's tabulated quadrupole moment Q of +231 mb (Stone, IAEA, INDC(NDS)-0833, 2021).", "The isomer shift is against Ru metal, from the density at the nucleus by a straight line that is fitted to the measured shifts of 11 sites. Four of those are complex ions, which we calculated in salts of our own choice. We haven't compared this nucleus's calculated couplings with measured ones.", "Spin–orbit coupling is left out, which can move the gradients at and beside Pt. In our tests it moved some heavy elements' by next to nothing, and Bi's in Bi₂Se₃ by over half."], "structure": {"cell": {"a": 4.12, "c": 9.936}, "sites": [["Y", "2g", 0, 0.5, 0.2531], ["Ru", "1a", 0, 0, 0], ["Pt", "1b", 0.5, 0.5, 0], ["Pt", "2g", 0, 0.5, 0.6282], ["Si", "1c", 0.5, 0.5, 0.5], ["Si", "1d", 0, 0, 0.5], ["Si", "2g", 0, 0.5, 0.8708]], "relaxed_in": "r²SCAN", "starting_structure": "a calculated one from the Alexandria database"}, "values": {"sites": {"Ru": {"isomer_shift_mm_per_s": -0.39, "quadrupole_coupling_mm_per_s": -0.23, "Vzz_1e21_V_per_m2": -3.02, "asymmetry": 0, "Vzz_axis": "along c"}}}, "ground_state": {"method": "r²SCAN", "program": "dft", "energy_above_hull_meV_per_atom": 0, "magnetic_order": "none"}, "notes_on_the_results": {"notes": ["By Löwdin's projections, Ru's d orbitals hold 7.55 electrons, and dxy + dx²−y² − (dxz + dyz)/2 − dz² is −0.24, with z along the axis of Vzz. These counts move charge from anions to cations, so they compare only between sites with like neighbours, and to about 0.03 electron. A positive imbalance makes Vzz more positive, but uneven p orbitals, which aren't counted, often outweigh it."]}, "run_times": {"this_property": ["r²SCAN single point with electric field gradients, 2 runs (10 atoms): 17 s (1,152 k-points) and 28 s (2,352 k-points) on 16 vCPUs (AMD EPYC).", "r²SCAN single point (10 atoms, 576 k-points): 27 s on 4 vCPUs (AMD EPYC).", "Together these used 14 vCPU-minutes."]}}